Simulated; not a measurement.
{"formula": "Yb2Zn(SO4)2(TeO3)2", "space_group": "P-1", "property": "band gap", "method": {"name": "HSE06, without phonons or spin–orbit coupling", "program": "dft", "known_error": "We have no test on such magnets, and in our tests on 44 magnetic insulators of 3d metals HSE06 missed the measured gap by 0.7 eV on average."}, "notes": ["The least direct gap is taken within one spin.", "Spin–orbit coupling, which is left out, splits a partly filled f shell, and may change this gap markedly.", "Coordinates of k are in the reciprocal axes of the conventional cell.", "The remaining notes are on the crystal's structure and ground state.", "r²SCAN binds trivalent Yb too weakly, by about 0.6 eV for each Yb atom beyond its usual error, and divalent YbCl₂ by 0.4, in our tests against measurement. It also puts Yb's filled 4f levels too high, which narrows the gap of a compound of divalent Yb or closes it.", "r²SCAN can choose the wrong magnetic order, or give one to a crystal that really has none."], "caution": "The crystal's structure or ground state is in some doubt; see the notes after the results.", "values": {"band_gap_eV": 4.47, "gap_type": "indirect", "valence_top_at": "zone-boundary point k = (0, 0.5, 0)", "conduction_bottom_at": "zone-boundary point k = (0.5, 0, −0.5)", "least_direct_gap_eV": 4.51, "least_direct_gap_at": "zone-boundary point k = (0.5, 0, 0)", "band_gap_with_spin_orbit_eV": null}, "structure": {"cell": {"a": 5.414, "b": 8.092, "c": 8.06, "alpha": 112.76, "beta": 107.37, "gamma": 96.89}, "sites": [["Yb", "2i", 0.338, 0.2673, 0.4723], ["Zn", "1a", 0, 0, 0], ["Te", "2i", 0.3685, 0.7316, 0.8465], ["S", "2i", 0.0821, 0.7824, 0.2731], ["O", "2i", 0.0422, 0.2211, 0.9183], ["O", "2i", 0.054, 0.8006, 0.7607], ["O", "2i", 0.1264, 0.3136, 0.6864], ["O", "2i", 0.2058, 0.9748, 0.4276], ["O", "2i", 0.2952, 0.683, 0.2711], ["O", "2i", 0.3649, 0.5715, 0.6026], ["O", "2i", 0.3961, 0.0827, 0.1641]], "relaxed_in": "r²SCAN", "starting_structure": "a calculated one from the Materials Project"}, "ground_state": {"method": "r²SCAN", "program": "dft", "energy_above_hull_meV_per_atom": 0, "band_gap_eV": 0.83, "band_gap_with_spin_orbit_eV": 0.71, "magnetic_order": "ferromagnetic", "kind_of_order_is_decided_in_this_method": false}, "notes_on_the_results": {"notes": ["Both edges belong to the minority spin.", "HSE06 with spin–orbit coupling isn't set up here for magnets. The change that the coupling makes in r²SCAN would leave a gap of 4.35 eV, but what it does to this partly filled shell there needn't hold in HSE06.", "The remaining notes are on the crystal's structure and ground state.", "The magnetic order is undecided, since the lowest states are too close to rank with confidence."]}, "run_times": {"this_property": ["HSE06 single point with band energies (21 atoms, 36 k-points, bands at 8 k-points, spin-polarised): 18 min on 16 vCPUs (AMD EPYC)."]}}